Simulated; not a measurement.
{"formula": "Sc5Re24", "space_group": "I-43m", "property": "Bader charges", "method": {"name": "r²SCAN, with Bader's analysis of the density", "program": "our DFT code", "known_error": "In our tests on over 100 crystals, our DFT code's and VASP's mean charges of an element differed by 0.01 e in the median, and by about 0.3 e at most, in perchlorates, where our DFT code's match a calculation with all the electrons."}, "notes": ["Sites are numbered by element in the order of the structure's list, and are given only where an element's atoms differ by 0.05 e or more.", "A Bader charge is not an oxidation state: in a salt it's usually smaller, and in an alloy it also counts how the atoms share the space.", "Our own script averages the atoms' charges, and gives any maximum of the density on a bond between two like atoms of a non-metal or metalloid to those atoms.", "Electrons between the atoms, as in an electride, count as an atom's unless the density has a maximum there.", "The values leave out spin–orbit coupling."], "structure": {"cell": {"a": 9.693}, "sites": [["Sc", "2a", 0, 0, 0], ["Sc", "8c", 0.1837, 0.1837, 0.1837], ["Re", "24g", 0.0927, 0.0927, 0.715], ["Re", "24g", 0.1398, 0.1398, 0.4631]], "relaxed_in": "r²SCAN", "starting_structure": "a measured one from the Crystallography Open Database"}, "values": {"mean_charges_e": {"Sc": 1.57, "Re": -0.33}, "charges_of_unlike_sites_e": {"Re1": -0.42, "Re2": -0.24}, "mean_basin_volumes_Å3": {"Sc": 9.6, "Re": 17.0}}, "ground_state": {"method": "r²SCAN", "program": "our DFT code", "energy_above_hull_meV_per_atom": 0, "magnetic_order": "none"}, "run_times": {"this_property": ["Our DFT code, r²SCAN single point with Bader charges (29 atoms, 6×6×6 k-mesh): 45 s on 16 vCPUs (AMD EPYC)."]}}